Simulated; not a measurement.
{"formula": "GaS", "space_group": "P6_3/mmc", "property": "point defect", "of": {"defect": "P on S's site"}, "method": {"name": "r²SCAN+rVV10 supercell at one k-point, searched from several starting structures in PBEsol, corrected for its size, and set against HSE06's band edges", "program": "VASP 6.6.1, with our DFT code for the band edges and the permittivity, and pydefect 0.10.1 for the correction", "known_error": "Twenty-four acceptors' levels were 0.26 eV from measured ones on average, and mostly too deep; formation energies were 0.5 eV off for Schottky and Frenkel pairs, nearly all in halides, and a like calculation of neutral oxygen vacancies was 0.8 eV off."}, "notes": ["Charges from +1 to −1 were calculated, in a supercell of 56 atoms whose images lie 9.5 Å apart. There, at one mean-value k-point, away from Γ, VASP relaxed eight defect structures with PBEsol, and then, with r²SCAN+rVV10, the best at each charge that the defect held. A relaxation stops, often at its first step in the second functional, once it is predicted to gain under 4 meV more in the first or 8 meV in the second, and that gain is counted. One that runs out of steps may have up to 50 meV left. The size correction (after Kumagai and Oba) uses a static permittivity of 5.3 to 9.4 by axis.", "Only the nearest neighbours are listed, so longer bonds may be left out.", "The remaining notes are on the crystal's structure and ground state.", "The gap in r²SCAN+rVV10 is typically 20 to 30% too narrow, by our tests."], "caution": "Some of these results are doubtful; see the notes after them.", "structure": {"cell": {"a": 3.579, "c": 15.566}, "sites": [["Ga", "4f", "1/3", "2/3", 0.1717], ["S", "4f", "1/3", "2/3", 0.6029]], "relaxed_in": "r²SCAN+rVV10", "starting_structure": "a measured one from the Crystallography Open Database"}, "values": {"host_band_gap_eV": 2.33, "stable_charges": [0, -1], "transition_levels": [{"charges": "0/-1", "above_valence_band_eV": 0.56, "below_conduction_band_eV": 1.77}], "formation_energy_with_fermi_level_at_valence_band_top_eV": {"0": 1.51, "-1": 2.07}, "formation_energy_with_fermi_level_in_mid_gap_eV": 0.9, "growth_for_these_energies": {"favours_the_defect": "most", "chemical_potentials_from_elements_at_0_K_eV": {"P": -0.46, "S": -0.98}, "in_equilibrium_with": ["solid GaP from the Materials Project"]}, "unpaired_electrons": {"0": 1, "-1": 0}, "capture_of_a_carrier": {"charge_before": 0, "captures": "electron", "zero_phonon_line_eV": 1.77, "relaxation_energy_eV": 0.29, "mean_phonon_energy_meV": 25, "huang_rhys_factor": 11.2, "classical_barrier_to_nonradiative_capture_eV": 1.93, "emission_peak_if_radiative_eV": 1.48, "emission_width_at_300_K_eV": 0.3}}, "ground_state": {"method": "r²SCAN+rVV10", "program": "our DFT code", "energy_above_hull_meV_per_atom": 0, "magnetic_order": "none"}, "notes_on_the_results": {"notes": ["Aligned by the mean electrostatic potential, HSE06's valence-band top lies 0.29 eV below r²SCAN+rVV10's, and its conduction-band bottom 0.17 eV above r²SCAN+rVV10's, whose gap is 1.87 eV with the supercell's settings. Unless it is said below, a deep level stays put while those edges move, so its depth changes by that edge's shift.", "At a charge of −1, it has 3 Ga at 2.31 Å, where S had 3 Ga at 2.33 Å. At a charge of 0, with one unpaired electron and 41% of the atoms' spin on one P, it has 3 Ga at 2.31 Å, where S had 3 Ga at 2.33 Å.", "At a charge of 0 the defect can capture an electron from the conduction-band bottom, which frees 1.77 eV. The atoms then move, by 2.6 amu^½ Å in mass-weighted distance, and give 0.29 eV to phonons, so the emission peaks at 1.48 eV. Of that relaxation, 0.09 eV is the correction for the cell's size, mostly for the ions' polarisation beyond it. The motion and its forces are only those within the cell. By the forces that set off that motion, the phonons' mean energy is 25 meV, and so the Huang–Rhys factor is 11. That makes the band 0.20 eV wide at half its height in the cold, and 0.30 eV at 300 K. The two states' parabolas cross 1.9 eV up, which is the classical barrier to capture without light. Any error in HSE06's gap passes into these energies. Stiff modes rule the phonons' mean energy, so the Huang–Rhys factor is a lower bound. In our tests in GaN, this method's emission peaks were 0.15 to 0.9 eV too low.", "These numbers aren't settled, and are only for information. With the Fermi level at the valence-band top, the formation energy came out at 2.20 eV at a charge of +1.", "With the Fermi level less than 0.26 eV below the conduction-band bottom its energy is below zero, so it would form until it had pushed the Fermi level back."]}, "run_times": {"this_property": ["Our DFT code, r²SCAN single point, 2 runs (8 atoms): 5 s (98 k-points) and 7 s (363 k-points) on 4 vCPUs (AMD EPYC).", "Our DFT code, r²SCAN single point with band energies, 3 runs (8 atoms): from 6 s (98 k-points, bands at 8 k-points) to 8 s (98 k-points, bands at 53 k-points) on 4 vCPUs (AMD EPYC), summing to 21 s.", "Our DFT code, HSE06 single point with band energies (8 atoms, 98 k-points, bands at 2 k-points): 27 s on 16 vCPUs (AMD EPYC).", "Our DFT code, r²SCAN DFPT Γ-point phonons, permittivity and Born charges with their ground state (8 atoms, 128 k-points, further k-points of its own for the field's response): 23 s on 16 vCPUs (AMD EPYC).", "pydefect, finite-size charge corrections, 9 runs: 2 to 3 s each on 4 vCPUs (AMD EPYC), summing to 21 s.", "Its runs, timed or not, include those on the perfect crystal, and any on an element, but not those behind its hull of competing phases."]}}